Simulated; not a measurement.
{"series": "The resistance of grain boundaries in Ag (fcc): symmetric tilt about [11-2]", "what_changes": "the tilt angle, which is 0° on (1-10). A member keeps its usual name, which may be another description of the same boundary.", "about": "These values are gathered from the members' own records, and the series may have further members that aren't given here. A pair of members is compared in the methods that have both. The methods disagree on it if two put it in opposite orders, each by more than any stated margin, and it's otherwise too close to tell if one is within that margin. Signs are counted likewise. A percentage is null where the mean size is within the margin. Agreement between methods doesn't show that they're right.", "quantities": [{"quantity": "the specific resistance at 300 K, in fΩ m²", "methods_and_checks": ["Landauer transmission from plane-wave DFT, in r²SCAN, PBEsol and LAK (the meta-GGA of Lebeda, Aschebrock and Kümmel), across one flat, ordered boundary that r²SCAN relaxed from potentials' proposals. The resistance leaves out the perfect crystals' ballistic one. This method missed its lab check. As a share of what measured polycrystals show for each boundary crossed, which is itself uncertain by up to twofold, the median resistance of clean coincidence boundaries was about 90% in Al, 20% in Cu and 20% in Ni. Against less certain measurements it was about 50% in Au and 80% in Mo. Aluminium's coherent twin resisted 9 times as much as in its one measurement, in each of two programs. Earlier studies by this method missed too, as real boundaries in bulk metals resisted more than the calculated ones."], "members": [{"member": "Σ75 (7-51)[11-2] symmetric tilt boundary, at 23.1°", "note": "Few or none of the search's random starts led straight to this form, so a lower one may well exist.", "r²SCAN": 0.0633, "PBEsol": 0.0734, "LAK": 0.0609}, {"member": "Σ21 (4-21)[11-2] symmetric tilt boundary, at 44.4°", "r²SCAN": 0.105, "PBEsol": 0.113, "LAK": 0.102}, {"member": "Σ11 (113)[1-10] symmetric tilt boundary, at 63.0°", "r²SCAN": 0.0647, "PBEsol": 0.0685, "LAK": 0.064}, {"member": "Σ15 (5-12)[11-2] symmetric tilt boundary, at 78.5°", "r²SCAN": 0.124, "PBEsol": 0.132, "LAK": 0.121}, {"member": "Σ59 (7-13)[11-2] symmetric tilt boundary, at 85.1°", "r²SCAN": 0.157, "PBEsol": 0.167, "LAK": 0.151}, {"member": "Σ5 (210)[001] symmetric tilt boundary, at 101.5°", "r²SCAN": 0.189, "PBEsol": 0.208, "LAK": 0.18}, {"member": "Σ35 (513)[11-2] symmetric tilt boundary, at 122.9°", "r²SCAN": 0.0948, "PBEsol": 0.102, "LAK": 0.0918}, {"member": "Σ7 (321)[-111] symmetric tilt boundary, at 135.6°", "r²SCAN": 0.172, "PBEsol": 0.186, "LAK": 0.165}, {"member": "Σ83 (735)[11-2] symmetric tilt boundary, at 143.8°", "r²SCAN": 0.219, "PBEsol": 0.235, "LAK": 0.209}, {"member": "Σ29 (423)[11-2] symmetric tilt boundary, at 149.6°", "r²SCAN": 0.231, "PBEsol": 0.249, "LAK": 0.22}, {"member": "Σ3 (111)[1-10] symmetric tilt boundary, at 180.0°", "r²SCAN": 0.0111, "PBEsol": 0.0145, "LAK": 0.00887}], "agreement": {"margin": 0.02, "all methods": {"on_each_member's_sign": {"agree": 10, "disagree": 0, "too_close_to_tell": 1}, "on_each_pair's_order": {"agree": 49, "disagree": 0, "too_close_to_tell": 6}}, "PBEsol against r²SCAN": {"on_each_member's_sign": {"agree": 10, "disagree": 0, "too_close_to_tell": 1}, "on_each_pair's_order": {"agree": 49, "disagree": 0, "too_close_to_tell": 6}, "mean_difference": 0.0107, "mean_absolute_difference_as_percent_of_the_mean_size": 8.2, "mean_absolute_difference_in_changes_between_members_as_percent_of_their_mean_size": 7.6}, "LAK against r²SCAN": {"on_each_member's_sign": {"agree": 10, "disagree": 0, "too_close_to_tell": 1}, "on_each_pair's_order": {"agree": 49, "disagree": 0, "too_close_to_tell": 6}, "mean_difference": -0.00521, "mean_absolute_difference_as_percent_of_the_mean_size": 4.0, "mean_absolute_difference_in_changes_between_members_as_percent_of_their_mean_size": 4.9}}}]}